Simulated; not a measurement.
{"material": "amorphous SiO₂/largely crystalline HfO₂ with an oxide layer of 50% Nb and 50% Zr, at 10.9×10¹⁴ cations/cm²", "family": "thinner and thicker dipole layers between amorphous silica and largely crystalline hafnia", "design": {"dopant": "Zr", "codopant": "Nb", "share": 50, "cations": 12}, "added_cations_1e14_per_cm2": {"Nb": 5.44, "Zr": 5.44}, "method": "Learned potentials made this structure. NEP89 quenched the two films, and PET-MAD relaxed them, and then, with every mass set to 25 u, melted the middle of the stack at 5000 K, held it at 3200 K for 4.5 ps, cooled it to 1400 K in 9 ps and then to 100 K, and relaxed it. r²SCAN at 500 eV (PAW, Γ point, dipole correction) then relaxed it for up to 12 steps, towards 0.12 eV/Å. Atoms tagged 0 stayed where the potentials put them, and those tagged 2 moved as one body. The undoped stacks' and crystalline oxides' values were calculated beforehand in the DFT code, with the same PAW files. A threshold shift is the vacuum step of a blank, which is the same stack with a layer of HfO₂, less this stack's. The blank's layer has as many cations as this one. What HSE06 adds to the blank is taken from a blank with eight. No cell was tested for whether bonds still join the silica to the hafnia.", "check_against_measurements": "At this dose the method failed its check. With La, Al and Y, mean shifts from the blank were 0.37 V off, where predicting no shift gives 0.29, though the three came out in the measured order. From the stack with no layer, which wasn't the check's zero, they were 0.20 V off. The measured values were interpolated or scaled from other doses, and the other elements and quantities are unchecked at this one. No measured shift was compared for Nb. No measured shift was compared for Zr.", "limits": "There is no silicon channel, gate metal or fixed charge, and the layer was put at the interface by hand. The potentials have no explicit long-range electrostatics. PET-MAD's energies favour large dipoles more than r²SCAN's do, so it probably exaggerates differences between layers. The slab's free faces can set its gap. The melt's height is fixed by an assumed volume for each oxide, which the added thickness mostly repeats.", "note": "This is one small glass. Its step scatters from glass to glass by 0.6 to 1.2 V, depending on the layer, so only the mean of many is a prediction. A state's shares are as the DFT code divides it among the atoms, and another division would give other shares.", "zero_of_the_shifts": "The blank only adds HfO₂ to HfO₂, which should shift nothing, yet its vacuum step lies 0.41 ± 0.05 V from that of the stack with no layer, for an unknown cause. So the zero of these shifts is unsure by about that much, and those from the blank were mostly more negative than the measured ones. This layer's mean shift is negative from the blank and positive from the stack with no layer, so the calculation doesn't show which way it moves a threshold.", "threshold_shift_of_all_cells_V": {"mean": -0.252, "standard_error": 0.07, "cells": 127, "mean_from_the_stack_with_no_layer": 0.148}, "r2SCAN": {"vacuum_step_hafnia_less_silica_eV": -0.655, "slab_gap_eV": 3.246, "highest_filled_state_shares": {"Si": 0.0, "O": 0.96, "Hf": 0.04, "Nb": 0.0, "Zr": 0.0}, "lowest_empty_state_shares": {"Si": 0.01, "O": 0.32, "Hf": 0.01, "Nb": 0.56, "Zr": 0.1}, "threshold_shift_V": -1.197, "largest_force_left_eV_per_angstrom": 0.078, "dopants": {"Nb": {"effective_coordination_number": 4.79, "oxygen_bond_angstrom": 1.927, "share_of_its_oxygens_on_Si": 0.21, "share_of_its_oxygens_on_Hf": 0.34}, "Zr": {"effective_coordination_number": 6.18, "oxygen_bond_angstrom": 2.133, "share_of_its_oxygens_on_Si": 0.13, "share_of_its_oxygens_on_Hf": 0.47}}, "Si_O_Si_bridges": 43, "oxygens_on_one_Si": 10, "O_O_bonds": 0}, "structure_from_the_learned_potentials": {"cell_angstrom": [10.5, 10.5, 31.0], "elements": "Si O O O O O O Si O Si O O Si O Si Si O O O O O O O Si O Si Si Si O Si O O Si O Si O O O Si Si O O O O O O Si Si O O O O O O Si Si O O O O O Si Si O O O O Si O Si O Si Hf O O Hf O O Hf Hf Hf O O Hf O O Hf O O O O O O Hf Hf O O Hf O O O O O O O O Hf O O Hf O O Hf Hf O O Hf O O O O O O Hf O Hf O O O Hf O O O Hf Hf Hf Hf O O O O O Hf Hf O O Nb O O Zr O O O O O O O Zr Zr O O Zr Nb O O O Zr O O Zr Nb O O Nb O O Nb O O O O O Nb", "tags": "111010101010111010011001010101100011111010010110000111001101001101000001211112221112221121212212111211121112221221221211222121111212212121212222111111111111111111111111111111111111111", "positions_angstrom": [[7.282, 4.483, 12.081], [3.78, 10.327, 11.66], [0.376, 5.333, 13.949], [4.388, 4.452, 6.122], [1.587, 6.851, 11.176], [7.135, 4.186, 6.055], [7.066, 3.544, 18.452], [8.097, 5.47, 6.43], [7.681, 4.494, 10.502], [2.338, 1.19, 5.866], [6.487, 1.538, 9.852], [5.652, 2.505, 7.499], [5.435, 7.44, 9.674], [6.885, 6.732, 9.886], [2.487, 0.009, 16.961], [0.326, 8.301, 8.491], [9.873, 2.824, 14.093], [5.387, 7.601, 8.1], [7.51, 8.94, 7.033], [6.329, 0.232, 12.091], [4.698, 2.254, 11.672], [2.685, 3.723, 7.834], [7.8, 0.941, 7.624], [1.435, 3.29, 10.998], [9.202, 10.196, 5.478], [6.212, 1.738, 11.456], [0.176, 9.542, 5.809], [2.971, 5.993, 11.178], [9.549, 5.746, 5.73], [3.439, 1.363, 11.186], [2.54, 4.47, 10.799], [5.148, 8.707, 5.838], [6.307, 1.23, 8.271], [0.181, 9.492, 7.423], [0.934, 8.267, 10.742], [4.712, 6.896, 14.791], [9.983, 8.094, 9.891], [4.161, 6.594, 10.253], [7.309, 5.337, 9.163], [5.132, 10.328, 6.094], [10.37, 6.022, 16.51], [1.743, 5.409, 5.894], [5.978, 4.854, 8.336], [2.096, 2.028, 11.818], [0.517, 6.892, 7.701], [3.352, 1.62, 9.574], [5.819, 6.904, 13.521], [0.481, 6.482, 6.127], [0.49, 7.967, 5.341], [2.345, 2.781, 5.409], [3.814, 0.568, 5.549], [5.5, 8.929, 10.288], [1.695, 8.729, 9.365], [0.125, 3.816, 11.748], [2.765, 4.144, 6.264], [6.256, 7.944, 6.769], [8.568, 4.842, 13.067], [5.366, 8.278, 12.743], [8.501, 5.274, 8.006], [2.697, 1.436, 16.201], [6.557, 0.323, 5.431], [7.849, 10.387, 6.362], [5.244, 9.554, 11.746], [0.875, 9.255, 12.012], [1.267, 0.123, 5.237], [1.017, 2.736, 9.534], [5.297, 0.058, 7.72], [2.272, 2.344, 8.58], [1.971, 1.234, 7.45], [5.749, 4.013, 6.945], [7.004, 6.656, 6.15], [10.072, 4.131, 13.212], [10.073, 2.169, 25.328], [2.546, 0.475, 22.103], [2.667, 3.959, 22.225], [9.334, 5.624, 21.708], [0.196, 2.18, 16.705], [3.675, 3.918, 25.755], [2.233, 7.416, 24.233], [4.824, 5.666, 25.321], [0.968, 3.781, 19.597], [5.446, 2.103, 20.196], [2.547, 7.314, 22.152], [10.071, 5.668, 25.337], [6.073, 5.667, 23.736], [6.115, 0.416, 25.702], [9.379, 2.19, 21.818], [0.253, 9.212, 20.214], [8.923, 7.419, 25.763], [10.3, 0.461, 21.889], [8.927, 0.425, 25.763], [5.0, 0.462, 21.888], [8.924, 3.917, 25.758], [4.822, 9.164, 25.327], [9.313, 9.172, 21.704], [0.823, 9.162, 23.751], [7.903, 3.952, 22.15], [6.586, 3.899, 20.478], [1.831, 7.406, 18.431], [0.866, 3.92, 25.701], [5.034, 7.346, 21.76], [2.633, 5.608, 20.131], [2.329, 0.312, 18.496], [3.351, 9.165, 23.939], [10.303, 7.39, 21.89], [9.642, 8.218, 15.528], [1.359, 7.504, 20.472], [8.602, 2.17, 23.939], [0.867, 0.418, 25.701], [7.488, 7.418, 24.23], [5.096, 3.908, 21.854], [3.675, 7.416, 25.754], [10.074, 9.168, 25.338], [3.929, 5.586, 21.736], [8.601, 9.17, 23.952], [3.347, 5.667, 23.938], [1.488, 0.368, 20.317], [0.83, 2.167, 23.746], [10.43, 3.864, 21.463], [7.795, 7.382, 22.059], [0.821, 5.671, 23.749], [3.354, 2.165, 23.944], [6.116, 3.923, 25.702], [3.81, 2.26, 21.69], [3.676, 0.414, 25.758], [4.076, 9.138, 21.79], [7.4, 7.245, 18.423], [4.71, 4.685, 17.154], [8.002, 2.186, 20.35], [7.489, 0.42, 24.235], [8.094, 9.111, 20.098], [8.6, 5.67, 23.948], [6.115, 7.413, 25.697], [6.61, 7.349, 20.372], [7.486, 3.92, 24.229], [6.562, 3.885, 16.626], [4.822, 2.167, 25.334], [6.598, 9.019, 16.514], [6.076, 2.173, 23.751], [2.764, 9.087, 20.358], [0.865, 7.419, 25.711], [6.076, 9.163, 23.744], [2.237, 3.916, 24.229], [2.238, 0.416, 24.23], [7.054, 2.868, 12.271], [7.172, 7.12, 14.341], [0.858, 7.7, 16.772], [9.439, 7.662, 13.064], [6.123, 5.539, 12.591], [8.984, 6.452, 14.829], [2.764, 4.055, 14.941], [2.596, 6.556, 16.372], [7.727, 0.343, 22.076], [7.166, 0.511, 18.678], [1.245, 9.589, 16.46], [2.348, 4.027, 17.942], [7.982, 5.562, 20.188], [8.778, 2.064, 18.356], [9.027, 5.946, 18.22], [7.873, 5.385, 16.324], [9.82, 7.92, 18.055], [8.115, 9.22, 17.974], [9.576, 1.548, 15.52], [10.474, 1.846, 19.688], [2.413, 2.348, 20.254], [5.337, 5.591, 19.967], [3.424, 5.867, 18.254], [0.053, 5.854, 19.868], [9.903, 0.095, 14.262], [2.386, 5.99, 14.406], [6.5, 0.476, 20.539], [9.137, 0.264, 17.132], [8.008, 2.431, 16.258], [3.424, 3.174, 16.379], [4.748, 7.438, 17.93], [3.802, 9.627, 16.42], [4.992, 8.208, 16.326], [3.43, 6.018, 12.727], [1.446, 7.818, 14.537], [9.729, 3.939, 18.458], [5.62, 9.25, 20.241], [5.133, 2.652, 15.831], [0.04, 8.9, 13.742]]}, "structure_after_r2SCAN": {"cell_angstrom": [10.5, 10.5, 31.0], "elements": "Si O O O O O O Si O Si O O Si O Si Si O O O O O O O Si O Si Si Si O Si O O Si O Si O O O Si Si O O O O O O Si Si O O O O O O Si Si O O O O O Si Si O O O O Si O Si O Si Hf O O Hf O O Hf Hf Hf O O Hf O O Hf O O O O O O Hf Hf O O Hf O O O O O O O O Hf O O Hf O O Hf Hf O O Hf O O O O O O Hf O Hf O O O Hf O O O Hf Hf Hf Hf O O O O O Hf Hf O O Nb O O Zr O O O O O O O Zr Zr O O Zr Nb O O O Zr O O Zr Nb O O Nb O O Nb O O O O O Nb", "tags": "111010101010111010011001010101100011111010010110000111001101001101000001211112221112221121212212111211121112221221221211222121111212212121212222111111111111111111111111111111111111111", "positions_angstrom": [[7.304, 4.418, 12.064], [3.784, 10.281, 11.66], [0.392, 5.182, 13.969], [4.388, 4.452, 6.122], [1.581, 6.759, 11.08], [7.135, 4.186, 6.055], [7.132, 3.349, 18.443], [8.097, 5.47, 6.43], [7.704, 4.458, 10.487], [2.338, 1.19, 5.866], [6.477, 1.502, 9.854], [5.652, 2.505, 7.499], [5.426, 7.392, 9.67], [6.887, 6.705, 9.886], [2.565, -0.174, 16.948], [0.326, 8.301, 8.491], [9.874, 2.685, 14.084], [5.387, 7.601, 8.1], [7.51, 8.94, 7.033], [6.33, 0.177, 12.094], [4.695, 2.199, 11.683], [2.685, 3.723, 7.834], [7.8, 0.941, 7.624], [1.426, 3.222, 10.99], [9.202, 10.196, 5.478], [6.205, 1.68, 11.458], [0.176, 9.542, 5.809], [2.965, 5.916, 11.145], [9.549, 5.746, 5.73], [3.437, 1.315, 11.183], [2.545, 4.385, 10.784], [5.148, 8.707, 5.838], [6.307, 1.23, 8.271], [0.181, 9.492, 7.423], [0.944, 8.202, 10.732], [4.734, 6.738, 14.762], [9.987, 8.074, 9.887], [4.164, 6.517, 10.223], [7.317, 5.316, 9.165], [5.132, 10.328, 6.094], [10.445, 5.868, 16.496], [1.743, 5.409, 5.894], [5.978, 4.854, 8.336], [2.086, 1.962, 11.808], [0.517, 6.892, 7.701], [3.352, 1.614, 9.573], [5.849, 6.82, 13.511], [0.481, 6.482, 6.127], [0.49, 7.967, 5.341], [2.345, 2.781, 5.409], [3.814, 0.568, 5.549], [5.482, 8.863, 10.317], [1.695, 8.714, 9.364], [0.113, 3.726, 11.743], [2.765, 4.144, 6.264], [6.256, 7.944, 6.769], [8.578, 4.734, 13.074], [5.389, 8.231, 12.785], [8.501, 5.274, 8.006], [2.795, 1.27, 16.226], [6.557, 0.323, 5.431], [7.849, 10.387, 6.362], [5.241, 9.497, 11.769], [0.915, 9.127, 12.045], [1.267, 0.123, 5.237], [0.999, 2.696, 9.518], [5.297, 0.058, 7.72], [2.272, 2.344, 8.58], [1.971, 1.234, 7.45], [5.749, 4.013, 6.945], [7.004, 6.656, 6.15], [10.075, 4.002, 13.221], [10.189, 1.956, 25.323], [2.655, 0.268, 22.094], [2.77, 3.75, 22.211], [9.424, 5.419, 21.699], [0.273, 2.006, 16.681], [3.791, 3.704, 25.749], [2.349, 7.203, 24.228], [4.94, 5.453, 25.316], [1.048, 3.556, 19.575], [5.531, 1.892, 20.193], [2.657, 7.102, 22.146], [10.187, 5.455, 25.331], [6.189, 5.454, 23.731], [6.231, 0.203, 25.697], [9.472, 1.983, 21.821], [0.342, 9.006, 20.226], [9.04, 7.206, 25.758], [10.397, 0.263, 21.883], [9.043, 0.212, 25.757], [5.111, 0.253, 21.897], [9.04, 3.704, 25.753], [4.938, 8.95, 25.321], [9.411, 8.964, 21.704], [0.939, 8.948, 23.746], [8.009, 3.747, 22.144], [6.677, 3.689, 20.479], [1.926, 7.232, 18.431], [0.982, 3.706, 25.696], [5.145, 7.138, 21.762], [2.719, 5.417, 20.127], [2.395, 0.086, 18.49], [3.467, 8.952, 23.934], [10.406, 7.176, 21.892], [9.667, 8.076, 15.546], [1.452, 7.299, 20.478], [8.718, 1.956, 23.934], [0.983, 0.205, 25.696], [7.604, 7.205, 24.224], [5.2, 3.699, 21.853], [3.791, 7.203, 25.748], [10.19, 8.954, 25.333], [4.023, 5.377, 21.729], [8.717, 8.957, 23.947], [3.463, 5.454, 23.932], [1.579, 0.159, 20.316], [0.946, 1.954, 23.74], [10.518, 3.658, 21.432], [7.902, 7.173, 22.049], [0.937, 5.458, 23.744], [3.47, 1.952, 23.939], [6.232, 3.71, 25.696], [3.908, 2.05, 21.683], [3.792, 0.201, 25.752], [4.176, 8.931, 21.785], [7.506, 7.061, 18.416], [4.78, 4.485, 17.152], [8.082, 1.984, 20.353], [7.605, 0.206, 24.229], [8.183, 8.914, 20.101], [8.716, 5.456, 23.943], [6.231, 7.2, 25.692], [6.7, 7.143, 20.375], [7.602, 3.706, 24.224], [6.633, 3.702, 16.62], [4.938, 1.953, 25.328], [6.67, 8.853, 16.528], [6.192, 1.96, 23.746], [2.855, 8.883, 20.362], [0.981, 7.206, 25.706], [6.192, 8.949, 23.739], [2.353, 3.703, 24.223], [2.354, 0.202, 24.225], [7.06, 2.811, 12.248], [7.197, 7.005, 14.346], [0.929, 7.536, 16.791], [9.489, 7.51, 13.069], [6.143, 5.476, 12.554], [9.019, 6.317, 14.839], [2.813, 3.883, 14.894], [2.669, 6.381, 16.368], [7.834, 0.141, 22.072], [7.244, 0.313, 18.676], [1.322, 9.425, 16.407], [2.428, 3.851, 17.92], [8.067, 5.358, 20.18], [8.843, 1.879, 18.353], [9.122, 5.76, 18.229], [7.94, 5.211, 16.314], [9.926, 7.748, 18.062], [8.201, 9.042, 17.97], [9.628, 1.388, 15.518], [10.55, 1.634, 19.656], [2.495, 2.139, 20.248], [5.426, 5.385, 19.963], [3.497, 5.676, 18.252], [0.134, 5.663, 19.846], [9.923, -0.053, 14.24], [2.435, 5.832, 14.415], [6.597, 0.268, 20.545], [9.2, 0.093, 17.115], [8.066, 2.258, 16.267], [3.503, 3.018, 16.331], [4.853, 7.224, 17.907], [3.878, 9.436, 16.437], [5.08, 8.027, 16.317], [3.412, 5.953, 12.691], [1.458, 7.623, 14.558], [9.803, 3.747, 18.446], [5.708, 9.043, 20.24], [5.208, 2.513, 15.756], [0.074, 8.749, 13.771]]}, "run_times": ["melt and quench of 2 cells with the learned potential PET-MAD, 64 runs (183 atoms): 2,606 to 5,944 s each on 4 vCPUs (AMD EPYC, Intel Xeon).", "r²SCAN relaxation, 127 runs (183 atoms): 111 to 763 s each on 16 vCPUs (AMD EPYC, Intel Xeon).", "HSE06 single point, 4 runs (183 atoms): 611 to 882 s each on 16 vCPUs (AMD EPYC, Intel Xeon)."]}